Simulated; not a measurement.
{"formula": "Cu2CdSiS4", "space_group": "Pmn2_1", "property": "point defect", "of": {"defect": "Cu vacancy"}, "method": {"name": "DD-RSH-CAM supercell at one k-point, with the atoms held where r²SCAN left them after a search in PBEsol, and corrected for its size", "program": "VASP 6.6.1, with our DFT code for the band gap and the permittivities, and pydefect 0.10.1 for the correction", "known_error": "This sort of defect wasn't checked systematically, but donors' levels deeper than 0.1 eV were 0.4 eV from measured ones on average, and anion vacancies' 0.2 eV."}, "notes": ["Charges from +1 to −1 were calculated, in a supercell of 64 atoms whose images lie 11.8 Å apart. There, at one mean-value k-point, away from Γ, VASP relaxed six defect structures with PBEsol, and then, with r²SCAN, the best at each charge that the defect held. A relaxation stops, often at its first step in the second functional, once it is predicted to gain under 4 meV more in the first or 8 meV in the second, and that gain is counted. One that runs out of steps may have up to 50 meV left. The size correction (after Kumagai and Oba) uses a static permittivity of 8.5 to 9.7 by axis.", "A shallow level's depth isn't the hybrid's own, since the model takes its mass and permittivity from the study in r²SCAN.", "The remaining notes are on the crystal's structure and ground state.", "r²SCAN puts Cu's and Ag's filled d levels too high, so such a compound's gap is typically 0.6 to 1.1 eV too narrow, and can close."], "caution": "Some of these results are doubtful; see the notes after them.", "structure": {"cell": {"a": 7.611, "b": 6.44, "c": 6.239}, "sites": [["Cu", "4b", 0.2484, 0.1752, 0], ["Cd", "2a", 0, 0.3468, 0.4969], ["Si", "2a", 0, 0.6809, 0.9934], ["S", "2a", 0, 0.359, 0.9042], ["S", "2a", 0, 0.7086, 0.3361], ["S", "4b", 0.2238, 0.8405, 0.8653]], "relaxed_in": "r²SCAN", "starting_structure": "a calculated one from the Materials Project"}, "values": {"host_band_gap_eV": 3.0, "stable_charges": [0, -1], "transition_levels": [{"charges": "0/-1", "above_valence_band_eV": 0.13, "below_conduction_band_eV": 2.87, "kind": "shallow acceptor"}]}, "ground_state": {"method": "r²SCAN", "program": "our DFT code", "energy_above_hull_meV_per_atom": 0, "magnetic_order": "none"}, "notes_on_the_results": {"notes": ["VASP then ran DD-RSH-CAM on two of the defect's structures and on the perfect cell, with the atoms held. Those are the states that were stable in r²SCAN or might become so, and the hybrid hasn't tested any other charge. The valence-band top is the perfect cell's highest level, moved by r²SCAN's step from its k-point to the true top, and the gap of 3.0 eV is DD-RSH-CAM's by our DFT code. DD-RSH-CAM's share of exact exchange falls from 100% at short range to 15% at long range, which is the inverse of the crystal's electronic permittivity, and is half way between at 0.4 Å. In our tests DD-RSH-CAM gives Cu₂O its measured gap, but makes those of CuCl, CuBr and CuI 0.5 to 0.8 eV too wide.", "As the Fermi level rises through the gap, the defect's charge goes from 0 to −1. (0/−1) is shallow: no deeper state of its hole was found, and a hydrogen-like model with a calculated band mass of 0.82 free-electron masses binds it by roughly 0.13 eV. No positive state was found to be stable in the gap.", "Counting from the valence-band top, the study from r²SCAN's energies, in HSE06's gap of 2.3 eV, has (0/−1) shallow, about 0.13 eV from the valence-band top by a hydrogen-like model.", "At a charge of −1, its 4 nearest S (at first 2.29 to 2.32 Å away) move about 0.05 Å inwards.", "In DD-RSH-CAM some of the charge is in a band at a charge of 0, so that state is left out.", "These further numbers aren't settled. A state at a charge of 0 isn't counted, since some of the charge is in a band. If it is counted, then by DD-RSH-CAM's own states, at 0 and −1, (0/−1) lies 0.31 eV above the valence-band top. The energy of so spread a hole depends on the cell. At its one k-point, the perfect crystal's highest filled level lies 0.13 eV below the valence-band top, and the hole gains up to 0.25 eV by exchange with itself."]}, "run_times": {"this_property": ["Our DFT code, r²SCAN DFPT permittivity and Born charges with their ground state (16 atoms, 72 k-points, 72-point k-mesh for the density and further k-points of its own for the field's response): 91 s on 16 vCPUs (AMD EPYC).", "Our DFT code, RPA@r²SCAN dielectric matrix at one q-point with its ground state (16 atoms, 2 k-points, 1,276 empty bands, 150 eV screening cutoff): 29 s on 16 vCPUs (AMD EPYC).", "Our DFT code, DD-RSH-CAM single point (16 atoms, 54 k-points): 1.8 min on 16 vCPUs (AMD EPYC).", "Our DFT code, DD-RSH-CAM's screened stand-in single point with band energies (16 atoms, 54 k-points, bands at 1 k-point): 2.4 min on 16 vCPUs (AMD EPYC).", "Our DFT code, r²SCAN single point (16 atoms, 36 k-points): 34 s on 4 vCPUs (Intel Xeon).", "Our DFT code, HSE06 single point with band energies (16 atoms, 54 k-points, bands at 1 k-point): 2.4 min on 16 vCPUs (Intel Xeon).", "Our DFT code, r²SCAN single point with band energies (16 atoms, 64 k-points, bands at 4 k-points): 17 s on 4 vCPUs (AMD EPYC).", "Our DFT code, r²SCAN DFPT Γ-point phonons, permittivity and Born charges with their ground state (16 atoms, 72 k-points, 72-point k-mesh for the density and further k-points of its own for the field's response): 86 s on 16 vCPUs (AMD EPYC).", "pydefect, finite-size charge corrections, 6 runs: 2 to 3 s each on 4 vCPUs (AMD EPYC), summing to 17 s.", "Its runs, timed or not, include those on the perfect crystal, and the semilocal search for the defect's structures."]}}